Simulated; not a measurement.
{"formula": "Rb2AgU2S6", "space_group": "C2/m", "property": "electric field gradients and quadrupole couplings", "method": {"name": "r²SCAN+rVV10", "program": "dft", "known_error": "In our tests on 74 crystals, none a known magnet or with a U, 83 quadrupole couplings lay typically 10% from the measured ones, but small ones can be far off, and in four salts with nearly degenerate d orbitals Fe's Mössbauer splittings were mostly 1.6 to 3 times too large."}, "notes": ["The gradients are for atoms at rest. Vzz is the tensor's principal value of largest size. A coupling is the size of eQVzz/h, for the isotope's tabulated quadrupole moment Q (Stone, IAEA, INDC(NDS)-0833, 2021). A site's number counts its element's sites in the structure's order.", "Spin–orbit coupling is left out, which can move the gradients at and beside U. In our tests it moved some heavy elements' by next to nothing, and Bi's in Bi₂Se₃ by over half.", "The remaining notes are on the crystal's structure and ground state.", "A partly filled 5f shell has several states in r²SCAN, and a calculation can end in one that is up to 0.1 eV per atom above the lowest, with another gap and another ranking of the magnetic orders.", "The ground state's moments on uranium are the spins alone, without the orbital moments that spin–orbit coupling brings. The real moments on uranium, and their order, may be quite different, or they may vanish.", "r²SCAN puts the filled 5f levels of uranium too high and the empty ones too low, so the real gap may be much wider than r²SCAN's.", "With spin–orbit coupling a gap in r²SCAN+rVV10 is usually too narrow, so it needn't be nearer the real one than the gap without.", "r²SCAN+rVV10 can choose the wrong magnetic order, or give one to a crystal that really has none."], "caution": "The crystal's structure or ground state is in some doubt; see the notes after the results.", "structure": {"cell": {"a": 6.804, "b": 12.046, "c": 7.993, "beta": 104.84}, "sites": [["Rb", "4g", 0, 0.1543, 0], ["Ag", "2c", 0, 0, 0.5], ["U", "4h", 0, 0.3349, 0.5], ["S", "4i", 0.2918, 0, 0.3119], ["S", "8j", 0.2356, 0.1807, 0.6914]], "relaxed_in": "r²SCAN+rVV10", "starting_structure": "a calculated one from the Alexandria database"}, "values": {"sites": {"Rb": {"Vzz_1e21_V_per_m2": -5.95, "asymmetry": 0.42, "Vzz_axis": "at 45° to its shortest bond (to S)", "isotope": "87Rb", "quadrupole_coupling_size_MHz": 19.2, "highest_NQR_line_MHz": 9.88}, "Ag": {"Vzz_1e21_V_per_m2": 3.26, "asymmetry": 0.71}, "U": {"Vzz_1e21_V_per_m2": null}, "S1": {"Vzz_1e21_V_per_m2": 2.71, "asymmetry": 0.18, "isotope": "33S", "quadrupole_coupling_size_MHz": 4.55, "highest_NQR_line_MHz": 2.29}, "S2": {"Vzz_1e21_V_per_m2": 2.18, "asymmetry": 0.38, "isotope": "33S", "quadrupole_coupling_size_MHz": 3.66, "highest_NQR_line_MHz": 1.87}}}, "ground_state": {"method": "r²SCAN+rVV10", "program": "dft", "energy_above_hull_meV_per_atom": 42, "magnetic_order": "ferromagnetic", "kind_of_order_is_decided_in_this_method": false}, "notes_on_the_results": {"notes": ["In 10²¹ V/m², Vzz comes out as +9.17 (asymmetry 0.21) at U. That isn't given as a value, since the f shell may be partly filled, and this calculation can't be relied on for which of its orbitals are filled.", "The gradients are those of the magnetic state, whose order, uneven filling of the orbitals or slight distortion can give a site a gradient or an asymmetry that the structure's symmetry forbids. Where it makes a site's atoms differ, the largest is given. Vzz runs from +1.95 to +2.18 at S2. An NQR line leaves out the hyperfine field of that order, which would split it.", "The remaining notes are on the crystal's structure and ground state.", "The magnetic order is undecided, since an order that lay near or below parallel spins in rougher runs has no final run on this structure.", "A distortion to a lower symmetry shifts atoms by up to 0.01 Å, which is averaged out in the structure that is given."]}, "run_times": {"this_property": ["r²SCAN+rVV10 single point with electric field gradients (22 atoms, 160 k-points, spin-polarised): 8.3 min on 16 vCPUs (Intel Xeon)."]}}